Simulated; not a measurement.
{"formula": "CuAlGeTe4", "space_group": "I-4", "property": "lattice thermal conductivity", "of": {"temperature_K": 600}, "method": {"name": "the phonons' Boltzmann equation with three-phonon, four-phonon and isotope scattering, and wave-like tunnelling between branches, on forces from r²SCAN+rVV10", "program": "The DFT code, phono3py 4.13 and FourPhonon 1.3, with our own scripts for the force constants", "known_error": "In our test of r²SCAN near 300 K on 7 crystals with such strongly damped phonons, it was typically a factor of 1.4 from the measured value, and mostly too low."}, "notes": ["The crystal is taken as perfectly ordered, and any mixing of its elements on one kind of site, as in a solid solution, would usually lower the conductivity, and greatly if their masses differ widely.", "The conductivity is a mean over directions, for the perfect lattice as it is at 0 K, whether or not that survives to this temperature.", "The force constants were fitted to the forces in 206 randomly displaced supercells, with Born charges found by perturbation theory with r²SCAN.", "The strongest bonds set the cubic forces' share, which says little of a loosely held atom.", "The carriers' medians are weighted by the heat that each mode carries, and that of the free path needn't be the product of the other two. These medians follow whichever modes still carry the heat, so more scattering can raise them.", "Branches are counted from the lowest at each wavevector.", "The phonons' mesh has 1,694 wavevectors, and a listed mode's share of the heat is that of all its equivalent wavevectors together. The modes nearest Γ also stand for the longer waves that the mesh misses, so their shares, and those of the lowest frequencies, depend on the mesh.", "Tunnelling between branches is in the conductivity, and is left out of the shares of the heat and of the medians.", "Wavevectors q are in the reciprocal axes of the conventional cell.", "The values leave out spin–orbit coupling.", "The remaining notes are on the crystal's structure and ground state.", "r²SCAN+rVV10 puts Cu's and Ag's filled d levels too high, so such a compound's gap is typically 0.6 to 1.1 eV too narrow, and can close.", "With spin–orbit coupling a gap in r²SCAN+rVV10 is usually too narrow, so it needn't be nearer the real one than the gap without."], "caution": "Some of these results are doubtful; see the notes after them.", "structure": {"cell": {"a": 5.917, "c": 11.634}, "sites": [["Cu", "2a", 0, 0, 0], ["Al", "2c", 0, 0.5, 0.25], ["Ge", "2b", 0, 0, 0.5], ["Te", "8g", 0.2287, 0.2659, 0.8679]], "relaxed_in": "r²SCAN+rVV10", "starting_structure": "a calculated one, made by putting other elements into a structure from the Materials Project or the Crystallography Open Database and relaxing it with the learned potential PET-OMat"}, "values": {"conductivity_W_per_m_K": 2.5, "conductivity_by_axis_W_per_m_K": {"a": 2.6, "b": 2.6, "c": 2.4}, "isotopically_pure_conductivity_W_per_m_K": 2.6, "conductivity_in_100_nm_grains_W_per_m_K": 1.7, "conductivity_by_axis_within_one_100_nm_grain_W_per_m_K": {"a": 1.8, "b": 1.8, "c": 1.6}, "frequency_below_which_heat_is_carried_in_100_nm_grains_cm-1": {"50%": 40, "90%": 72}, "percent_of_heat_by_the_lowest_three_branches_in_100_nm_grains": 77, "lattice_thermal_diffusivity_mm2_per_s": 1.8, "isochoric_heat_capacity_MJ_per_m3_K": 1.4, "heat_carriers": {"median_free_path_nm": 39, "median_speed_km_per_s": 1.8, "median_lifetime_ps": 20, "percent_of_heat_capacity_that_carries_half_the_heat": 1.4}, "frequency_below_which_heat_is_carried_cm-1": {"50%": 34, "90%": 67}, "percent_of_heat_by_frequency_cm-1": {"0 to 20": 20, "20 to 30": 17, "30 to 40": 24, "40 to 50": 17, "50 to 60": 7, "60 to 70": 6, "70 to 80": 5, "over 80": 4}, "percent_of_heat_by_branch": {"1": 32, "2": 29, "3": 22, "4": 2, "5": 3, "6": 4, "7 to 21": 7}, "modes_that_carry_the_most_heat": [{"branch": 3, "at": "q = (1/11, 0, 0)", "equivalent_wavevectors": 4, "frequency_cm-1": 17, "speed_km_per_s": 3.3, "lifetime_ps": 62, "percent_of_heat": 2.6}, {"branch": 3, "at": "q = (1/11, 0, 1/7)", "equivalent_wavevectors": 8, "frequency_cm-1": 23, "speed_km_per_s": 3.4, "lifetime_ps": 33, "percent_of_heat": 2.4}, {"branch": 1, "at": "q = (1/11, 0, 1/7)", "equivalent_wavevectors": 8, "frequency_cm-1": 11, "speed_km_per_s": 1.7, "lifetime_ps": 120, "percent_of_heat": 2.2}, {"branch": 2, "at": "q = (1/11, 0, 0)", "equivalent_wavevectors": 4, "frequency_cm-1": 12, "speed_km_per_s": 2.4, "lifetime_ps": 82, "percent_of_heat": 1.8}, {"branch": 2, "at": "q = (1/11, 0, 1/7)", "equivalent_wavevectors": 8, "frequency_cm-1": 16, "speed_km_per_s": 2.4, "lifetime_ps": 50, "percent_of_heat": 1.8}, {"branch": 1, "at": "q = (1/11, 0, 0)", "equivalent_wavevectors": 4, "frequency_cm-1": 12, "speed_km_per_s": 2.2, "lifetime_ps": 86, "percent_of_heat": 1.8}, {"branch": 3, "at": "q = (1/11, 1/11, 1/7)", "equivalent_wavevectors": 8, "frequency_cm-1": 32, "speed_km_per_s": 3.5, "lifetime_ps": 24, "percent_of_heat": 1.7}, {"branch": 3, "at": "q = (0, 0, 1/7)", "equivalent_wavevectors": 2, "frequency_cm-1": 13, "speed_km_per_s": 3.2, "lifetime_ps": 110, "percent_of_heat": 1.7}], "heat_capacity_weighted_anharmonic_linewidth_percent_of_frequency": 4.5, "that_linewidth_without_four_phonon_scattering_percent": 1.1, "cubic_forces_at_classical_thermal_displacements_percent_of_harmonic": 26, "four_phonon_percent_of_heat_carrying_phonons_scattering": 15, "tunnelling_percent_of_conductivity": 3}, "ground_state": {"method": "r²SCAN+rVV10", "program": "dft", "energy_above_hull_meV_per_atom": 0, "magnetic_order": "none"}, "notes_on_the_results": {"notes": ["The conductivity would be 20% higher without four-phonon scattering, and 1% lower in the relaxation-time approximation.", "Our own correction for the longest sound waves, which phono3py's mesh samples poorly, gives 9% of the conductivity.", "The grains' walls are taken to scatter every phonon. The conductivity in grains includes 0.08 W/(m K) of tunnelling, which was calculated again with the walls' scattering added to the modes' widths. The values by axis within one grain include tunnelling.", "Tunnelling isn't calculated again for the mean values without four-phonon scattering and with one isotope of each element, but is held at 0.08 W/(m K).", "By the fitted force constants, the lowest optical mode at Γ is 60 cm⁻¹, moving the atoms mostly perpendicular to c, with 78% of its kinetic energy on Te and 14% on Cu; and the lowest mode of the waves that double the cell, at q = (1/2, 1/2, 0), is 41 cm⁻¹, with 76% of its kinetic energy on Te and 12% on Cu. A mode can be low because its atoms are heavy, so these shares needn't show which atom is held most loosely.", "At 600 K its phonons are strongly damped. Heat then also shifts their frequencies, which is left out, and can change the value by a third or more.", "A separate calculation of its harmonic spectrum, by frozen waves, found no imaginary mode at its own wavevectors."]}, "run_times": {"this_property": ["Drawing of randomly displaced supercells: 1 s on 4 vCPUs (AMD EPYC).", "r²SCAN+rVV10 single point, 210 runs: from 12 s (21 atoms, 32 k-points) to 57 s (35 atoms, 60 k-points) on 16 vCPUs (AMD EPYC), summing to 76 min.", "r²SCAN DFPT permittivity and Born charges with their ground state (7 atoms, 128 k-points, 432-point k-mesh for the density and further k-points of its own for the field's response): 2.3 min on 4 vCPUs (AMD EPYC 9R45).", "phono3py and FourPhonon, phonon Boltzmann transport with three-phonon scattering and randomly sampled four-phonon processes, after a fit of force constants to given forces (7 atoms, 1,694 three-phonon q-points): 5.3 min on 16 vCPUs (AMD EPYC).", "Together these used 22 vCPU-hours."]}}